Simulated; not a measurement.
{"material": "amorphous Al₀.₈B₀.₂O₁.₅ on GaN", "family": "amorphous insulators on GaN and silicon carbide", "design": {"channel": "GaN", "host": "Al", "guest": "B", "share": 0.2, "nitrogen": 0}, "what": "one periodic stack of amorphous Al₀.₈B₀.₂O₁.₅ and GaN(0001), with two interfaces", "formula": "Al40Ga120B10H18N120O84", "method": "Quenched from the melt with the learned potential PET-MAD, and partly relaxed in r²SCAN with the channel's inner planes held. The barriers use this stack's line-up, HSE06 edges for the channel, and dielectric-dependent PBE0 edges for the vibrating glass. The channel is two mirrored halves, whose backs are capped with hydrogen and face each other across a gap.", "check_against_measurements": {"summary": "Barriers for holes were compared with 18 photoemission values from three groups, mostly of simple oxides on GaN. A change of insulator within one group's values was 0.63 eV off, against 1.03 eV for predicting no change, but among the metal oxides alone it was hardly better than predicting no change. Barriers for electrons failed the same check (1.6 eV off, no better than no change), and oxynitrides, the interface's own dipole and the other properties are unchecked.", "properties": {"barrier for holes": {"bar": "missed, with an error in a change of 0.63 eV, where 0.5 was allowed and predicting no change gives 1.03", "least_change_taken_as_resolved": "0.65 eV"}}, "failed": {"barrier for electrons": "an error in a change of 1.63 eV, against a bar of 0.50 and 1.60 for predicting no change"}}, "known_limit": "Against 12 measured cases on GaN and SiC, ten of this method's conduction edges were within about 0.8 eV, as often high as low. MgO's was about 3 eV too low, and that of an oxide of Al and Ti 1.5 eV too high. So a change in the barrier for electrons between insulators was no better than predicting none.", "caveats": ["By our own rule, a cell is partly crystallised if its cations' strongest Bragg peak is over half a perfect crystal's. Glassy ones have 0.15 to 0.4 of it, and some lie between.", "The hybrid's gaps of these glasses can miss those of real films by about 2 eV either way. Silica's is 9.9 eV against a measured 8.9 (Afanas'ev and Stesmans, 2000), and MgO's barriers on GaN are 2.3 eV for holes and 0.1 for electrons, against a measured 1.2 and 2.8 (Supardan and colleagues, 2019)."], "against_photoemission": "This very pair wasn't compared. In the check's Al₂O₃ on GaN, the insulator's conduction edge over the channel's valence edge is 0.13 eV above the median of 3 series of measurements (whose values span 0.8 eV), and the barrier for holes is within 0.1 eV of the median of 2 series of measurements (whose values span 0.8 eV). This design may miss by another amount.", "quench_ps": 13.8, "partly_crystallised": false, "strongest_bragg_peak_of_the_cations": 0.164, "barriers_ev": {"electrons": 3.59, "holes": 0.936}, "r2scan_gap_at_one_k_point_ev": 1.403, "largest_force_left_ev_angstrom": 0.136, "structure_from_learned_potential": {"lattice_angstrom": [[9.567, 5.524, 0.0], [-9.567, 5.524, 0.0], [0.0, 0.0, 45.6]], "sites_fractional": [["Ga", 0.9944, 0.4955, 0.6142], ["Ga", 0.1647, 0.8354, 0.6136], ["Ga", 0.9986, 0.0052, 0.6157], ["Ga", 0.1619, 0.3292, 0.6147], ["Ga", 0.3316, 0.664, 0.6128], ["Ga", 0.3271, 0.1611, 0.617], ["Ga", 0.4955, 0.5023, 0.6135], ["Ga", 0.6711, 0.8381, 0.6158], ["Ga", 0.5035, 0.0034, 0.6143], ["Ga", 0.6585, 0.3401, 0.6172], ["Ga", 0.835, 0.673, 0.6116], ["Ga", 0.8308, 0.1693, 0.6146], ["N", 0.163, 0.6641, 0.6018], ["N", 0.3349, 0.9983, 0.6009], ["N", 0.1653, 0.167, 0.6011], ["N", 0.3278, 0.4958, 0.6002], ["N", 0.4999, 0.8319, 0.6018], ["N", 0.4913, 0.3323, 0.6016], ["N", 0.6644, 0.6684, 0.6006], ["N", 0.8321, 0.0032, 0.6002], ["N", 0.667, 0.1772, 0.6016], ["N", 0.8309, 0.5008, 0.6018], ["N", 0.9999, 0.8402, 0.5999], ["N", 0.9982, 0.3338, 0.6005], ["Ga", 0.166, 0.6663, 0.5582], ["Ga", 0.334, 0.0004, 0.5583], ["Ga", 0.1667, 0.1664, 0.5585], ["Ga", 0.3324, 0.4985, 0.5576], ["Ga", 0.5009, 0.8336, 0.5584], ["Ga", 0.4985, 0.3323, 0.5587], ["Ga", 0.666, 0.6674, 0.5578], ["Ga", 0.8336, 0.0003, 0.5581], ["Ga", 0.6672, 0.1688, 0.5586], ["Ga", 0.8325, 0.4989, 0.5583], ["Ga", 0.0003, 0.8353, 0.5576], ["Ga", 0.9998, 0.3329, 0.5579], ["N", 0.0, 0.5, 0.5443], ["N", 0.1667, 0.8333, 0.5443], ["N", 0.0, 0.0, 0.5443], ["N", 0.1667, 0.3333, 0.5443], ["N", 0.3333, 0.6667, 0.5443], ["N", 0.3333, 0.1667, 0.5443], ["N", 0.5, 0.5, 0.5443], ["N", 0.6667, 0.8333, 0.5443], ["N", 0.5, 0.0, 0.5443], ["N", 0.6667, 0.3333, 0.5443], ["N", 0.8333, 0.6667, 0.5443], ["N", 0.8333, 0.1667, 0.5443], ["Ga", 0.0, 0.5, 0.5014], ["Ga", 0.1667, 0.8333, 0.5014], ["Ga", 0.0, 0.0, 0.5014], ["Ga", 0.1667, 0.3333, 0.5014], ["Ga", 0.3333, 0.6667, 0.5014], ["Ga", 0.3333, 0.1667, 0.5014], ["Ga", 0.5, 0.5, 0.5014], ["Ga", 0.6667, 0.8333, 0.5014], ["Ga", 0.5, 0.0, 0.5014], ["Ga", 0.6667, 0.3333, 0.5014], ["Ga", 0.8333, 0.6667, 0.5014], ["Ga", 0.8333, 0.1667, 0.5014], ["N", 0.1667, 0.6667, 0.4874], ["N", 0.3333, 1.0, 0.4874], ["N", 0.1667, 0.1667, 0.4874], ["N", 0.3333, 0.5, 0.4874], ["N", 0.5, 0.8333, 0.4874], ["N", 0.5, 0.3333, 0.4874], ["N", 0.6667, 0.6667, 0.4874], ["N", 0.8333, 1.0, 0.4874], ["N", 0.6667, 0.1667, 0.4874], ["N", 0.8333, 0.5, 0.4874], ["N", 0.0, 0.8333, 0.4874], ["N", 1.0, 0.3333, 0.4874], ["Ga", 0.1667, 0.6667, 0.4444], ["Ga", 0.3333, 1.0, 0.4444], ["Ga", 0.1667, 0.1667, 0.4444], ["Ga", 0.3333, 0.5, 0.4444], ["Ga", 0.5, 0.8333, 0.4444], ["Ga", 0.5, 0.3333, 0.4444], ["Ga", 0.6667, 0.6667, 0.4444], ["Ga", 0.8333, 1.0, 0.4444], ["Ga", 0.6667, 0.1667, 0.4444], ["Ga", 0.8333, 0.5, 0.4444], ["Ga", 0.0, 0.8333, 0.4444], ["Ga", 1.0, 0.3333, 0.4444], ["N", 0.0, 0.5, 0.4304], ["N", 0.1667, 0.8333, 0.4304], ["N", 0.0, 0.0, 0.4304], ["N", 0.1667, 0.3333, 0.4304], ["N", 0.3333, 0.6667, 0.4304], ["N", 0.3333, 0.1667, 0.4304], ["N", 0.5, 0.5, 0.4304], ["N", 0.6667, 0.8333, 0.4304], ["N", 0.5, 0.0, 0.4304], ["N", 0.6667, 0.3333, 0.4304], ["N", 0.8333, 0.6667, 0.4304], ["N", 0.8333, 0.1667, 0.4304], ["Ga", 0.0, 0.5, 0.3875], ["Ga", 0.1667, 0.8333, 0.3875], ["Ga", 0.0, 0.0, 0.3875], ["Ga", 0.1667, 0.3333, 0.3875], ["Ga", 0.3333, 0.6667, 0.3875], ["Ga", 0.3333, 0.1667, 0.3875], ["Ga", 0.5, 0.5, 0.3875], ["Ga", 0.6667, 0.8333, 0.3875], ["Ga", 0.5, 0.0, 0.3875], ["Ga", 0.6667, 0.3333, 0.3875], ["Ga", 0.8333, 0.6667, 0.3875], ["Ga", 0.8333, 0.1667, 0.3875], ["N", 0.1667, 0.6667, 0.3734], ["N", 0.3333, 1.0, 0.3734], ["N", 0.1667, 0.1667, 0.3734], ["N", 0.3333, 0.5, 0.3734], ["N", 0.5, 0.8333, 0.3734], ["N", 0.5, 0.3333, 0.3734], ["N", 0.6667, 0.6667, 0.3734], ["N", 0.8333, 1.0, 0.3734], ["N", 0.6667, 0.1667, 0.3734], ["N", 0.8333, 0.5, 0.3734], ["N", 0.0, 0.8333, 0.3734], ["N", 1.0, 0.3333, 0.3734], ["H", 0.3333, 1.0, 0.3511], ["H", 0.1667, 0.1667, 0.3511], ["H", 0.3333, 0.5, 0.3511], ["H", 0.5, 0.8333, 0.3511], ["H", 0.6667, 0.6667, 0.3511], ["H", 0.6667, 0.1667, 0.3511], ["H", 0.8333, 0.5, 0.3511], ["H", 0.0, 0.8333, 0.3511], ["H", 1.0, 0.3333, 0.3511], ["Ga", 0.9995, 0.5015, 0.9996], ["Ga", 0.1631, 0.8354, 0.9991], ["Ga", 0.0054, 0.0091, 0.0024], ["Ga", 0.1663, 0.3386, 0.0011], ["Ga", 0.3332, 0.6701, 0.9994], ["Ga", 0.3388, 0.1789, 0.0016], ["Ga", 0.5074, 0.5078, 0.0008], ["Ga", 0.6727, 0.8379, 0.9978], ["Ga", 0.4997, 0.0054, 0.9972], ["Ga", 0.6691, 0.3385, 0.0033], ["Ga", 0.8381, 0.6751, 0.9981], ["Ga", 0.8332, 0.1687, 0.0025], ["N", 0.1669, 0.6702, 0.0135], ["N", 0.332, 0.0042, 0.0125], ["N", 0.171, 0.175, 0.0156], ["N", 0.3371, 0.506, 0.0132], ["N", 0.5026, 0.8377, 0.0116], ["N", 0.5046, 0.3412, 0.0159], ["N", 0.673, 0.675, 0.0141], ["N", 0.8344, 0.0027, 0.0148], ["N", 0.6636, 0.166, 0.0147], ["N", 0.8367, 0.5091, 0.0142], ["N", 0.0023, 0.8394, 0.0139], ["N", 0.0003, 0.3356, 0.0154], ["Ga", 0.1666, 0.667, 0.0566], ["Ga", 0.3334, 0.0003, 0.0562], ["Ga", 0.1674, 0.1679, 0.0577], ["Ga", 0.3342, 0.501, 0.0567], ["Ga", 0.5011, 0.8343, 0.0557], ["Ga", 0.5005, 0.3345, 0.0579], ["Ga", 0.6684, 0.6683, 0.0566], ["Ga", 0.8328, 0.9995, 0.0573], ["Ga", 0.6655, 0.1656, 0.0573], ["Ga", 0.8344, 0.5022, 0.0569], ["Ga", 0.0001, 0.8333, 0.0568], ["Ga", 0.0002, 0.3337, 0.0575], ["N", 0.0, 0.5, 0.071], ["N", 0.1667, 0.8333, 0.071], ["N", 0.0, 0.0, 0.071], ["N", 0.1667, 0.3333, 0.071], ["N", 0.3333, 0.6667, 0.071], ["N", 0.3333, 0.1667, 0.071], ["N", 0.5, 0.5, 0.071], ["N", 0.6667, 0.8333, 0.071], ["N", 0.5, 0.0, 0.071], ["N", 0.6667, 0.3333, 0.071], ["N", 0.8333, 0.6667, 0.071], ["N", 0.8333, 0.1667, 0.071], ["Ga", 0.0, 0.5, 0.1139], ["Ga", 0.1667, 0.8333, 0.1139], ["Ga", 0.0, 0.0, 0.1139], ["Ga", 0.1667, 0.3333, 0.1139], ["Ga", 0.3333, 0.6667, 0.1139], ["Ga", 0.3333, 0.1667, 0.1139], ["Ga", 0.5, 0.5, 0.1139], ["Ga", 0.6667, 0.8333, 0.1139], ["Ga", 0.5, 0.0, 0.1139], ["Ga", 0.6667, 0.3333, 0.1139], ["Ga", 0.8333, 0.6667, 0.1139], ["Ga", 0.8333, 0.1667, 0.1139], ["N", 0.1667, 0.6667, 0.128], ["N", 0.3333, 1.0, 0.128], ["N", 0.1667, 0.1667, 0.128], ["N", 0.3333, 0.5, 0.128], ["N", 0.5, 0.8333, 0.128], ["N", 0.5, 0.3333, 0.128], ["N", 0.6667, 0.6667, 0.128], ["N", 0.8333, 1.0, 0.128], ["N", 0.6667, 0.1667, 0.128], ["N", 0.8333, 0.5, 0.128], ["N", 0.0, 0.8333, 0.128], ["N", 1.0, 0.3333, 0.128], ["Ga", 0.1667, 0.6667, 0.1709], ["Ga", 0.3333, 1.0, 0.1709], ["Ga", 0.1667, 0.1667, 0.1709], ["Ga", 0.3333, 0.5, 0.1709], ["Ga", 0.5, 0.8333, 0.1709], ["Ga", 0.5, 0.3333, 0.1709], ["Ga", 0.6667, 0.6667, 0.1709], ["Ga", 0.8333, 1.0, 0.1709], ["Ga", 0.6667, 0.1667, 0.1709], ["Ga", 0.8333, 0.5, 0.1709], ["Ga", 0.0, 0.8333, 0.1709], ["Ga", 1.0, 0.3333, 0.1709], ["N", 0.0, 0.5, 0.1849], ["N", 0.1667, 0.8333, 0.1849], ["N", 0.0, 0.0, 0.1849], ["N", 0.1667, 0.3333, 0.1849], ["N", 0.3333, 0.6667, 0.1849], ["N", 0.3333, 0.1667, 0.1849], ["N", 0.5, 0.5, 0.1849], ["N", 0.6667, 0.8333, 0.1849], ["N", 0.5, 0.0, 0.1849], ["N", 0.6667, 0.3333, 0.1849], ["N", 0.8333, 0.6667, 0.1849], ["N", 0.8333, 0.1667, 0.1849], ["Ga", 0.0, 0.5, 0.2278], ["Ga", 0.1667, 0.8333, 0.2278], ["Ga", 0.0, 0.0, 0.2278], ["Ga", 0.1667, 0.3333, 0.2278], ["Ga", 0.3333, 0.6667, 0.2278], ["Ga", 0.3333, 0.1667, 0.2278], ["Ga", 0.5, 0.5, 0.2278], ["Ga", 0.6667, 0.8333, 0.2278], ["Ga", 0.5, 0.0, 0.2278], ["Ga", 0.6667, 0.3333, 0.2278], ["Ga", 0.8333, 0.6667, 0.2278], ["Ga", 0.8333, 0.1667, 0.2278], ["N", 0.1667, 0.6667, 0.2419], ["N", 0.3333, 1.0, 0.2419], ["N", 0.1667, 0.1667, 0.2419], ["N", 0.3333, 0.5, 0.2419], ["N", 0.5, 0.8333, 0.2419], ["N", 0.5, 0.3333, 0.2419], ["N", 0.6667, 0.6667, 0.2419], ["N", 0.8333, 1.0, 0.2419], ["N", 0.6667, 0.1667, 0.2419], ["N", 0.8333, 0.5, 0.2419], ["N", 0.0, 0.8333, 0.2419], ["N", 1.0, 0.3333, 0.2419], ["H", 0.3333, 1.0, 0.2642], ["H", 0.1667, 0.1667, 0.2642], ["H", 0.3333, 0.5, 0.2642], ["H", 0.5, 0.8333, 0.2642], ["H", 0.6667, 0.6667, 0.2642], ["H", 0.6667, 0.1667, 0.2642], ["H", 0.8333, 0.5, 0.2642], ["H", 0.0, 0.8333, 0.2642], ["H", 1.0, 0.3333, 0.2642], ["O", 0.1408, 0.0623, 0.8631], ["Al", 0.987, 0.172, 0.6749], ["O", 0.6021, 0.1227, 0.894], ["O", 0.4649, 0.6682, 0.6957], ["O", 0.5226, 0.2144, 0.6964], ["O", 0.3469, 0.48, 0.9141], ["Al", 0.2909, 0.8838, 0.7549], ["Al", 0.67, 0.0729, 0.8658], ["Al", 0.1086, 0.4048, 0.7387], ["O", 0.6454, 0.4597, 0.7027], ["Al", 0.004, 0.6127, 0.8359], ["Al", 0.6952, 0.6531, 0.9375], ["B", 0.2528, 0.8509, 0.8195], ["O", 0.6292, 0.3957, 0.6549], ["O", 0.1423, 0.3332, 0.861], ["Al", 0.988, 0.3279, 0.8459], ["Al", 0.8659, 0.0298, 0.8786], ["Al", 0.8163, 0.3158, 0.9496], ["O", 0.9547, 0.4595, 0.8602], ["Al", 0.6956, 0.596, 0.7298], ["Al", 0.4617, 0.0502, 0.9188], ["Al", 0.9292, 0.114, 0.7365], ["Al", 0.8476, 0.8776, 0.6808], ["O", 0.1887, 0.5376, 0.7063], ["O", 0.8203, 0.6077, 0.7543], ["B", 0.8945, 0.4571, 0.6801], ["Al", 0.6858, 0.7757, 0.8659], ["O", 0.1261, 0.8209, 0.6525], ["O", 0.3099, 0.9206, 0.6932], ["O", 0.9913, 0.022, 0.6561], ["O", 0.4852, 0.221, 0.919], ["O", 0.6255, 0.6004, 0.8591], ["O", 0.0442, 0.2523, 0.7629], ["O", 0.632, 0.4653, 0.8065], ["B", 0.1414, 0.0455, 0.8938], ["O", 0.0537, 0.5157, 0.753], ["O", 0.1439, 0.8267, 0.8376], ["Al", 0.7556, 0.5855, 0.883], ["O", 0.8401, 0.161, 0.6548], ["Al", 0.5281, 0.3585, 0.9442], ["O", 0.5553, 0.5231, 0.9616], ["O", 0.01, 0.8679, 0.6949], ["O", 0.8029, 0.9834, 0.7952], ["O", 0.981, 0.3027, 0.8086], ["Al", 0.9702, 0.488, 0.8988], ["Al", 0.9828, 0.7221, 0.6744], ["O", 0.75, 0.7345, 0.9029], ["B", 0.4186, 0.4562, 0.7461], ["Al", 0.1833, 0.1975, 0.9466], ["O", 0.6996, 0.8641, 0.6561], ["B", 0.4372, 0.6208, 0.6688], ["O", 0.2044, 0.1517, 0.912], ["Al", 0.99, 0.6227, 0.7616], ["O", 0.4007, 0.3271, 0.7423], ["O", 0.3855, 0.3279, 0.8461], ["B", 0.2786, 0.662, 0.8399], ["O", 0.7174, 0.8507, 0.9581], ["O", 0.3881, 0.8032, 0.7419], ["O", 0.9445, 0.625, 0.9082], ["O", 0.6273, 0.8097, 0.8258], ["O", 0.1327, 0.5019, 0.907], ["Al", 0.5612, 0.4353, 0.8411], ["Al", 0.5325, 0.9006, 0.8186], ["O", 0.8441, 0.0218, 0.6981], ["O", 0.6746, 0.9225, 0.8789], ["O", 0.8143, 0.3425, 0.9123], ["O", 0.32, 0.612, 0.6534], ["O", 0.8567, 0.1695, 0.8619], ["Al", 0.6454, 0.3061, 0.8976], ["O", 0.771, 0.3396, 0.6836], ["O", 0.8751, 0.9009, 0.857], ["O", 0.9566, 0.9782, 0.7453], ["Al", 0.1551, 0.4814, 0.6711], ["B", 0.6408, 0.3451, 0.6861], ["O", 0.4363, 0.0578, 0.7458], ["B", 0.0526, 0.251, 0.7943], ["O", 0.5952, 0.0049, 0.7047], ["Al", 0.5546, 0.9849, 0.7423], ["O", 0.8598, 0.7086, 0.9571], ["Al", 0.3031, 0.8154, 0.9435], ["O", 0.4553, 0.9769, 0.9571], ["Al", 0.2612, 0.4797, 0.8822], ["Al", 0.7783, 0.6049, 0.7941], ["O", 0.3024, 0.6625, 0.9578], ["Al", 0.2036, 0.9828, 0.6793], ["Al", 0.0159, 0.8618, 0.859], ["O", 0.5765, 0.9414, 0.7805], ["O", 0.9724, 0.4579, 0.9613], ["Al", 0.6662, 0.5705, 0.672], ["O", 0.3069, 0.4863, 0.7456], ["O", 0.5913, 0.0588, 0.8335], ["O", 0.2227, 0.0735, 0.716], ["O", 0.9233, 0.0744, 0.9131], ["O", 0.3488, 0.2408, 0.9634], ["O", 0.3019, 0.1195, 0.6551], ["O", 0.9436, 0.6129, 0.7997], ["Al", 0.0055, 0.7685, 0.9309], ["O", 0.9963, 0.4724, 0.6573], ["O", 0.0652, 0.9013, 0.9006], ["Al", 0.6995, 0.0126, 0.674], ["O", 0.1691, 0.3446, 0.9598], ["O", 0.1526, 0.5908, 0.8278], ["O", 0.3521, 0.8065, 0.8299], ["O", 0.5535, 0.0192, 0.6529], ["O", 0.6623, 0.3198, 0.9631], ["O", 0.1478, 0.8112, 0.9573], ["Al", 0.4767, 0.0391, 0.685], ["Al", 0.35, 0.6452, 0.7248], ["O", 0.1355, 0.3245, 0.6558], ["O", 0.0237, 0.2628, 0.7099], ["B", 0.7221, 0.008, 0.7775], ["O", 0.5129, 0.5655, 0.6546], ["O", 0.7374, 0.7127, 0.6993], ["O", 0.5464, 0.5743, 0.7469], ["O", 0.7946, 0.7671, 0.8003], ["O", 0.8137, 0.1554, 0.9614], ["O", 0.7566, 0.0769, 0.7511], ["O", 0.2809, 0.9016, 0.7926], ["O", 0.9346, 0.5762, 0.6949], ["O", 0.0223, 0.0552, 0.9629], ["O", 0.329, 0.8849, 0.909], ["B", 0.7447, 0.8483, 0.8077], ["Al", 0.3985, 0.183, 0.7274], ["O", 0.904, 0.676, 0.8561], ["Al", 0.2101, 0.2331, 0.8423], ["O", 0.1314, 0.2047, 0.8078], ["Al", 0.8534, 0.0221, 0.9468], ["Al", 0.0685, 0.9323, 0.7323], ["O", 0.3454, 0.6238, 0.8587], ["O", 0.6728, 0.4038, 0.8662], ["Al", 0.2329, 0.4987, 0.9375], ["O", 0.8311, 0.683, 0.6525], ["O", 0.1087, 0.8056, 0.7472], ["O", 0.6589, 0.4829, 0.9181]]}, "structure_after_r2scan": {"lattice_angstrom": [[9.567, 5.524, 0.0], [-9.567, 5.524, 0.0], [0.0, 0.0, 45.6]], "sites_fractional": [["Ga", 0.9924, 0.4918, 0.6147], ["Ga", 0.1626, 0.8316, 0.6138], ["Ga", 0.9965, 0.0008, 0.6161], ["Ga", 0.16, 0.3253, 0.615], ["Ga", 0.3298, 0.6604, 0.6135], ["Ga", 0.3246, 0.1575, 0.6175], ["Ga", 0.4938, 0.4989, 0.6138], ["Ga", 0.669, 0.8341, 0.6161], ["Ga", 0.5018, 0.9997, 0.6148], ["Ga", 0.6565, 0.3354, 0.6175], ["Ga", 0.8329, 0.6692, 0.6122], ["Ga", 0.8289, 0.1652, 0.6153], ["N", 0.1616, 0.6605, 0.602], ["N", 0.3332, 0.9951, 0.6012], ["N", 0.163, 0.1634, 0.6011], ["N", 0.3264, 0.4927, 0.6003], ["N", 0.498, 0.8282, 0.6019], ["N", 0.4899, 0.3294, 0.6019], ["N", 0.6627, 0.665, 0.6007], ["N", 0.8302, 0.9997, 0.6004], ["N", 0.6655, 0.1735, 0.6018], ["N", 0.8293, 0.4975, 0.602], ["N", 0.9975, 0.8363, 0.5999], ["N", 0.9962, 0.3303, 0.6007], ["Ga", 0.1659, 0.6659, 0.5584], ["Ga", 0.3339, 0.0001, 0.5586], ["Ga", 0.1664, 0.166, 0.5587], ["Ga", 0.3322, 0.4982, 0.5578], ["Ga", 0.5006, 0.8332, 0.5586], ["Ga", 0.4982, 0.332, 0.5589], ["Ga", 0.6659, 0.6672, 0.5581], ["Ga", 0.8335, 0.0, 0.5584], ["Ga", 0.6672, 0.1685, 0.5588], ["Ga", 0.8323, 0.4987, 0.5585], ["Ga", 0.9999, 0.835, 0.5578], ["Ga", 0.9995, 0.3324, 0.5582], ["N", 0.0, 0.5, 0.5443], ["N", 0.1667, 0.8333, 0.5443], ["N", 0.0, 0.0, 0.5443], ["N", 0.1667, 0.3333, 0.5443], ["N", 0.3333, 0.6667, 0.5443], ["N", 0.3333, 0.1667, 0.5443], ["N", 0.5, 0.5, 0.5443], ["N", 0.6667, 0.8333, 0.5443], ["N", 0.5, 0.0, 0.5443], ["N", 0.6667, 0.3333, 0.5443], ["N", 0.8333, 0.6667, 0.5443], ["N", 0.8333, 0.1667, 0.5443], ["Ga", 0.0, 0.5, 0.5014], ["Ga", 0.1667, 0.8333, 0.5014], ["Ga", 0.0, 0.0, 0.5014], ["Ga", 0.1667, 0.3333, 0.5014], ["Ga", 0.3333, 0.6667, 0.5014], ["Ga", 0.3333, 0.1667, 0.5014], ["Ga", 0.5, 0.5, 0.5014], ["Ga", 0.6667, 0.8333, 0.5014], ["Ga", 0.5, 0.0, 0.5014], ["Ga", 0.6667, 0.3333, 0.5014], ["Ga", 0.8333, 0.6667, 0.5014], ["Ga", 0.8333, 0.1667, 0.5014], ["N", 0.1667, 0.6667, 0.4874], ["N", 0.3333, 1.0, 0.4874], ["N", 0.1667, 0.1667, 0.4874], ["N", 0.3333, 0.5, 0.4874], ["N", 0.5, 0.8333, 0.4874], ["N", 0.5, 0.3333, 0.4874], ["N", 0.6667, 0.6667, 0.4874], ["N", 0.8333, 1.0, 0.4874], ["N", 0.6667, 0.1667, 0.4874], ["N", 0.8333, 0.5, 0.4874], ["N", 0.0, 0.8333, 0.4874], ["N", 1.0, 0.3333, 0.4874], ["Ga", 0.1667, 0.6667, 0.4444], ["Ga", 0.3333, 1.0, 0.4444], ["Ga", 0.1667, 0.1667, 0.4444], ["Ga", 0.3333, 0.5, 0.4444], ["Ga", 0.5, 0.8333, 0.4444], ["Ga", 0.5, 0.3333, 0.4444], ["Ga", 0.6667, 0.6667, 0.4444], ["Ga", 0.8333, 1.0, 0.4444], ["Ga", 0.6667, 0.1667, 0.4444], ["Ga", 0.8333, 0.5, 0.4444], ["Ga", 0.0, 0.8333, 0.4444], ["Ga", 1.0, 0.3333, 0.4444], ["N", 0.0, 0.5, 0.4304], ["N", 0.1667, 0.8333, 0.4304], ["N", 0.0, 0.0, 0.4304], ["N", 0.1667, 0.3333, 0.4304], ["N", 0.3333, 0.6667, 0.4304], ["N", 0.3333, 0.1667, 0.4304], ["N", 0.5, 0.5, 0.4304], ["N", 0.6667, 0.8333, 0.4304], ["N", 0.5, 0.0, 0.4304], ["N", 0.6667, 0.3333, 0.4304], ["N", 0.8333, 0.6667, 0.4304], ["N", 0.8333, 0.1667, 0.4304], ["Ga", 0.0, 0.5, 0.3875], ["Ga", 0.1667, 0.8333, 0.3875], ["Ga", 0.0, 0.0, 0.3875], ["Ga", 0.1667, 0.3333, 0.3875], ["Ga", 0.3333, 0.6667, 0.3875], ["Ga", 0.3333, 0.1667, 0.3875], ["Ga", 0.5, 0.5, 0.3875], ["Ga", 0.6667, 0.8333, 0.3875], ["Ga", 0.5, 0.0, 0.3875], ["Ga", 0.6667, 0.3333, 0.3875], ["Ga", 0.8333, 0.6667, 0.3875], ["Ga", 0.8333, 0.1667, 0.3875], ["N", 0.1667, 0.6667, 0.3734], ["N", 0.3333, 1.0, 0.3734], ["N", 0.1667, 0.1667, 0.3734], ["N", 0.3333, 0.5, 0.3734], ["N", 0.5, 0.8333, 0.3734], ["N", 0.5, 0.3333, 0.3734], ["N", 0.6667, 0.6667, 0.3734], ["N", 0.8333, 1.0, 0.3734], ["N", 0.6667, 0.1667, 0.3734], ["N", 0.8333, 0.5, 0.3734], ["N", 0.0, 0.8333, 0.3734], ["N", 1.0, 0.3333, 0.3734], ["H", 0.3333, 1.0, 0.3511], ["H", 0.1667, 0.1667, 0.3511], ["H", 0.3333, 0.5, 0.3511], ["H", 0.5, 0.8333, 0.3511], ["H", 0.6667, 0.6667, 0.3511], ["H", 0.6667, 0.1667, 0.3511], ["H", 0.8333, 0.5, 0.3511], ["H", 0.0, 0.8333, 0.3511], ["H", 1.0, 0.3333, 0.3511], ["Ga", 1.0, 0.498, 0.0001], ["Ga", 0.1665, 0.8345, 0.9999], ["Ga", 0.0062, 0.0067, 0.0023], ["Ga", 0.1679, 0.3351, 0.0011], ["Ga", 0.3336, 0.6659, 0.999], ["Ga", 0.3398, 0.1754, 0.0017], ["Ga", 0.5098, 0.5044, 0.0001], ["Ga", 0.6737, 0.8361, 0.9979], ["Ga", 0.5008, 0.0017, 0.9971], ["Ga", 0.6703, 0.3355, 0.0031], ["Ga", 0.8391, 0.6724, 0.9975], ["Ga", 0.8356, 0.1662, 0.0022], ["N", 0.1684, 0.6675, 0.0136], ["N", 0.3349, 0.0029, 0.013], ["N", 0.1726, 0.1722, 0.0157], ["N", 0.3395, 0.5033, 0.0129], ["N", 0.5026, 0.8342, 0.0117], ["N", 0.5058, 0.3385, 0.0158], ["N", 0.6739, 0.6719, 0.0137], ["N", 0.8361, 0.0009, 0.0151], ["N", 0.6657, 0.1635, 0.0146], ["N", 0.8369, 0.507, 0.0142], ["N", 0.0028, 0.8365, 0.0136], ["N", 0.0026, 0.3328, 0.0155], ["Ga", 0.1668, 0.6665, 0.0565], ["Ga", 0.3339, 0.0002, 0.0563], ["Ga", 0.1674, 0.1676, 0.0577], ["Ga", 0.3346, 0.5008, 0.0564], ["Ga", 0.5009, 0.8338, 0.0556], ["Ga", 0.5006, 0.3343, 0.0577], ["Ga", 0.6685, 0.6679, 0.0563], ["Ga", 0.8331, 0.9996, 0.0572], ["Ga", 0.6657, 0.1652, 0.0571], ["Ga", 0.8342, 0.502, 0.0567], ["Ga", 0.9998, 0.8329, 0.0567], ["Ga", 0.0003, 0.3332, 0.0575], ["N", 0.0, 0.5, 0.071], ["N", 0.1667, 0.8333, 0.071], ["N", 0.0, 0.0, 0.071], ["N", 0.1667, 0.3333, 0.071], ["N", 0.3333, 0.6667, 0.071], ["N", 0.3333, 0.1667, 0.071], ["N", 0.5, 0.5, 0.071], ["N", 0.6667, 0.8333, 0.071], ["N", 0.5, 0.0, 0.071], ["N", 0.6667, 0.3333, 0.071], ["N", 0.8333, 0.6667, 0.071], ["N", 0.8333, 0.1667, 0.071], ["Ga", 0.0, 0.5, 0.1139], ["Ga", 0.1667, 0.8333, 0.1139], ["Ga", 0.0, 0.0, 0.1139], ["Ga", 0.1667, 0.3333, 0.1139], ["Ga", 0.3333, 0.6667, 0.1139], ["Ga", 0.3333, 0.1667, 0.1139], ["Ga", 0.5, 0.5, 0.1139], ["Ga", 0.6667, 0.8333, 0.1139], ["Ga", 0.5, 0.0, 0.1139], ["Ga", 0.6667, 0.3333, 0.1139], ["Ga", 0.8333, 0.6667, 0.1139], ["Ga", 0.8333, 0.1667, 0.1139], ["N", 0.1667, 0.6667, 0.128], ["N", 0.3333, 1.0, 0.128], ["N", 0.1667, 0.1667, 0.128], ["N", 0.3333, 0.5, 0.128], ["N", 0.5, 0.8333, 0.128], ["N", 0.5, 0.3333, 0.128], ["N", 0.6667, 0.6667, 0.128], ["N", 0.8333, 1.0, 0.128], ["N", 0.6667, 0.1667, 0.128], ["N", 0.8333, 0.5, 0.128], ["N", 0.0, 0.8333, 0.128], ["N", 1.0, 0.3333, 0.128], ["Ga", 0.1667, 0.6667, 0.1709], ["Ga", 0.3333, 1.0, 0.1709], ["Ga", 0.1667, 0.1667, 0.1709], ["Ga", 0.3333, 0.5, 0.1709], ["Ga", 0.5, 0.8333, 0.1709], ["Ga", 0.5, 0.3333, 0.1709], ["Ga", 0.6667, 0.6667, 0.1709], ["Ga", 0.8333, 1.0, 0.1709], ["Ga", 0.6667, 0.1667, 0.1709], ["Ga", 0.8333, 0.5, 0.1709], ["Ga", 0.0, 0.8333, 0.1709], ["Ga", 1.0, 0.3333, 0.1709], ["N", 0.0, 0.5, 0.1849], ["N", 0.1667, 0.8333, 0.1849], ["N", 0.0, 0.0, 0.1849], ["N", 0.1667, 0.3333, 0.1849], ["N", 0.3333, 0.6667, 0.1849], ["N", 0.3333, 0.1667, 0.1849], ["N", 0.5, 0.5, 0.1849], ["N", 0.6667, 0.8333, 0.1849], ["N", 0.5, 0.0, 0.1849], ["N", 0.6667, 0.3333, 0.1849], ["N", 0.8333, 0.6667, 0.1849], ["N", 0.8333, 0.1667, 0.1849], ["Ga", 0.0, 0.5, 0.2278], ["Ga", 0.1667, 0.8333, 0.2278], ["Ga", 0.0, 0.0, 0.2278], ["Ga", 0.1667, 0.3333, 0.2278], ["Ga", 0.3333, 0.6667, 0.2278], ["Ga", 0.3333, 0.1667, 0.2278], ["Ga", 0.5, 0.5, 0.2278], ["Ga", 0.6667, 0.8333, 0.2278], ["Ga", 0.5, 0.0, 0.2278], ["Ga", 0.6667, 0.3333, 0.2278], ["Ga", 0.8333, 0.6667, 0.2278], ["Ga", 0.8333, 0.1667, 0.2278], ["N", 0.1667, 0.6667, 0.2419], ["N", 0.3333, 1.0, 0.2419], ["N", 0.1667, 0.1667, 0.2419], ["N", 0.3333, 0.5, 0.2419], ["N", 0.5, 0.8333, 0.2419], ["N", 0.5, 0.3333, 0.2419], ["N", 0.6667, 0.6667, 0.2419], ["N", 0.8333, 1.0, 0.2419], ["N", 0.6667, 0.1667, 0.2419], ["N", 0.8333, 0.5, 0.2419], ["N", 0.0, 0.8333, 0.2419], ["N", 1.0, 0.3333, 0.2419], ["H", 0.3333, 1.0, 0.2642], ["H", 0.1667, 0.1667, 0.2642], ["H", 0.3333, 0.5, 0.2642], ["H", 0.5, 0.8333, 0.2642], ["H", 0.6667, 0.6667, 0.2642], ["H", 0.6667, 0.1667, 0.2642], ["H", 0.8333, 0.5, 0.2642], ["H", 0.0, 0.8333, 0.2642], ["H", 1.0, 0.3333, 0.2642], ["O", 0.1246, 0.0368, 0.8635], ["Al", 0.983, 0.1613, 0.6752], ["O", 0.6077, 0.1091, 0.8952], ["O", 0.4585, 0.655, 0.6966], ["O", 0.5179, 0.2017, 0.6973], ["O", 0.3513, 0.4576, 0.9136], ["Al", 0.2834, 0.8669, 0.7576], ["Al", 0.66, 0.0518, 0.8656], ["Al", 0.1023, 0.3896, 0.7393], ["O", 0.6393, 0.4473, 0.7033], ["Al", 0.9937, 0.5885, 0.8377], ["Al", 0.6968, 0.633, 0.9359], ["B", 0.2411, 0.8255, 0.8221], ["O", 0.6267, 0.3849, 0.6554], ["O", 0.1333, 0.3049, 0.8606], ["Al", 0.9791, 0.3035, 0.8465], ["Al", 0.8517, 0.0013, 0.8779], ["Al", 0.815, 0.3079, 0.9496], ["O", 0.9458, 0.4344, 0.8613], ["Al", 0.691, 0.5827, 0.7305], ["Al", 0.4635, 0.0384, 0.919], ["Al", 0.9217, 0.0981, 0.7365], ["Al", 0.842, 0.8657, 0.6816], ["O", 0.1819, 0.5235, 0.7069], ["O", 0.8147, 0.5892, 0.7548], ["B", 0.8896, 0.4472, 0.6807], ["Al", 0.6638, 0.7489, 0.8643], ["O", 0.1185, 0.812, 0.6523], ["O", 0.3055, 0.9083, 0.6912], ["O", 0.9859, 0.0112, 0.6565], ["O", 0.4854, 0.2081, 0.9185], ["O", 0.6034, 0.5725, 0.8556], ["O", 0.0354, 0.2349, 0.763], ["O", 0.62, 0.4327, 0.8046], ["B", 0.13, 0.0269, 0.8941], ["O", 0.0485, 0.501, 0.7539], ["O", 0.1288, 0.7976, 0.8397], ["Al", 0.7219, 0.5554, 0.8799], ["O", 0.8367, 0.1515, 0.6552], ["Al", 0.5259, 0.3436, 0.9437], ["O", 0.5592, 0.5112, 0.9608], ["O", 0.0055, 0.8566, 0.6953], ["O", 0.7924, 0.9574, 0.7948], ["O", 0.9745, 0.2834, 0.809], ["Al", 0.9795, 0.4743, 0.8994], ["Al", 0.9782, 0.712, 0.6746], ["O", 0.7235, 0.7047, 0.9008], ["B", 0.4133, 0.4412, 0.7467], ["Al", 0.1855, 0.1895, 0.9461], ["O", 0.6943, 0.8539, 0.6564], ["B", 0.4323, 0.6103, 0.6694], ["O", 0.199, 0.1348, 0.9118], ["Al", 0.9837, 0.6062, 0.7632], ["O", 0.3945, 0.3115, 0.7433], ["O", 0.3697, 0.2943, 0.8444], ["B", 0.2699, 0.6362, 0.8412], ["O", 0.7205, 0.849, 0.9589], ["O", 0.3785, 0.7872, 0.7426], ["O", 0.0106, 0.6303, 0.9123], ["O", 0.6132, 0.7886, 0.8252], ["O", 0.132, 0.4661, 0.9065], ["Al", 0.5431, 0.4025, 0.8384], ["Al", 0.5191, 0.8811, 0.8189], ["O", 0.8383, 0.0104, 0.6983], ["O", 0.66, 0.8985, 0.8781], ["O", 0.8164, 0.3374, 0.9124], ["O", 0.3157, 0.6033, 0.6539], ["O", 0.8456, 0.1423, 0.861], ["Al", 0.6464, 0.2907, 0.8972], ["O", 0.7672, 0.3285, 0.685], ["O", 0.8584, 0.8702, 0.8567], ["O", 0.9492, 0.9619, 0.7449], ["Al", 0.1501, 0.4719, 0.6716], ["B", 0.6362, 0.3332, 0.687], ["O", 0.4272, 0.0398, 0.747], ["B", 0.0422, 0.2292, 0.7943], ["O", 0.5883, 0.9903, 0.7052], ["Al", 0.546, 0.9677, 0.7427], ["O", 0.8613, 0.6976, 0.9558], ["Al", 0.3009, 0.8042, 0.9429], ["O", 0.456, 0.9662, 0.9572], ["Al", 0.2574, 0.4481, 0.8818], ["Al", 0.7658, 0.5786, 0.7941], ["O", 0.3023, 0.6512, 0.9569], ["Al", 0.1996, 0.9741, 0.6794], ["Al", 0.0006, 0.8338, 0.8611], ["O", 0.5669, 0.9225, 0.7809], ["O", 0.9669, 0.4475, 0.9626], ["Al", 0.6607, 0.5591, 0.6728], ["O", 0.3009, 0.4709, 0.746], ["O", 0.5751, 0.038, 0.8341], ["O", 0.2185, 0.0581, 0.7166], ["O", 0.9141, 0.0522, 0.912], ["O", 0.3497, 0.2299, 0.9629], ["O", 0.292, 0.1129, 0.6552], ["O", 0.9323, 0.5909, 0.8014], ["Al", 0.0169, 0.7606, 0.9321], ["O", 0.9912, 0.4638, 0.6576], ["O", 0.0515, 0.8841, 0.9018], ["Al", 0.6955, 0.0026, 0.6746], ["O", 0.1755, 0.3381, 0.9601], ["O", 0.1432, 0.5668, 0.8293], ["O", 0.3411, 0.7827, 0.8321], ["O", 0.5534, 0.0146, 0.6532], ["O", 0.6598, 0.3101, 0.9631], ["O", 0.1566, 0.8148, 0.9589], ["Al", 0.4733, 0.0275, 0.6854], ["Al", 0.3421, 0.6296, 0.7255], ["O", 0.1304, 0.3158, 0.6559], ["O", 0.019, 0.2493, 0.7102], ["B", 0.7122, 0.9851, 0.7775], ["O", 0.5084, 0.5554, 0.6551], ["O", 0.7321, 0.7008, 0.7001], ["O", 0.5415, 0.5595, 0.7478], ["O", 0.7787, 0.7385, 0.801], ["O", 0.8158, 0.1499, 0.9611], ["O", 0.7478, 0.0569, 0.7515], ["O", 0.2712, 0.8794, 0.7953], ["O", 0.9296, 0.5666, 0.6953], ["O", 0.0235, 0.0522, 0.9628], ["O", 0.3296, 0.8762, 0.9089], ["B", 0.7311, 0.8229, 0.8075], ["Al", 0.3932, 0.1679, 0.7287], ["O", 0.8911, 0.6452, 0.8604], ["Al", 0.1944, 0.2012, 0.8414], ["O", 0.115, 0.1739, 0.8071], ["Al", 0.854, 0.0156, 0.9465], ["Al", 0.0637, 0.9175, 0.7329], ["O", 0.3388, 0.5962, 0.8591], ["O", 0.6528, 0.3766, 0.865], ["Al", 0.2421, 0.4873, 0.9366], ["O", 0.8254, 0.6737, 0.653], ["O", 0.1027, 0.7913, 0.7487], ["O", 0.6641, 0.467, 0.917]]}, "definitions": "The barrier for holes is the channel's valence edge less the insulator's, and that for electrons is the insulator's conduction edge less the channel's. By our own rule, the glass's valence edge passes over one filled level for every 20 anions, which in oxides usually puts it 0.2 to 0.7 eV under the highest, and with nitrogen can put it further. Its conduction edge passes over up to as many empty levels that are spread over fewer than ten atoms.", "run_times": ["r²SCAN and HSE06 on the channel's crystal (4 atoms): 11 s on 16 vCPUs (Intel Xeon).", "melt, quench and vibrations of the glass with PET-MAD, 6 runs (125 atoms): 2,218 to 2,417 s each on 4 vCPUs (AMD EPYC).", "r²SCAN relaxation of the glass in the DFT code, 6 runs (125 atoms): 104 to 280 s each on 16 vCPUs (AMD EPYC).", "levels of the glass in the DFT code, once with HSE06 and twice with dielectric-dependent PBE0, 6 runs (125 atoms): 142 to 406 s each on 16 vCPUs (AMD EPYC, Intel Xeon).", "melt and quench of the insulator on the channel with PET-MAD, 10 runs (302 atoms): 842 to 2,410 s each on 16 vCPUs (AMD EPYC, Intel Xeon).", "r²SCAN relaxation of the stack in the DFT code, 10 runs (392 atoms): 344 to 1,268 s each on 16 vCPUs (AMD EPYC, Intel Xeon)."]}